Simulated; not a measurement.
{"material": "amorphous Zr₆₇Cu₂₈Al₅", "nominal_atomic_percent": {"Al": 5.0, "Cu": 28.0, "Zr": 67.0}, "how_its_cells_were_made": "The learned potential PET-MAD-S 1.6 cooled 6 melts of about 100 atoms (starting temperature 2000 to 2400 K) at 23 to 27 K/ps, with its pressure corrected to DFT's, to 45% of their starting temperature, and then to 300 K in a few ps. VASP, in r²SCAN at one k-point, without spin, then relaxed each glass's atoms and volume at 0 K. So fast a quench leaves more disorder than a real glass has, and the composition may really crystallise or unmix.", "cell": "Number 1 of 6. One cell's values scatter about the glass's.", "atoms_in_the_cell": {"Al": 5, "Cu": 27, "Zr": 65}, "structure": {"method": "A learned potential's quench, relaxed in r²SCAN by VASP.", "cubic_cell_side_angstrom": 12.396, "positions_angstrom": {"Al": [[11.17, 10.6, 11.69], [8.87, 0.19, 5.34], [2.38, 1.39, 0.74], [7.22, 0.99, 10.45], [7.2, 5.6, 4.28]], "Cu": [[8.86, 2.58, 9.36], [6.71, 0.3, 7.64], [9.33, 11.64, 1.08], [3.18, 8.35, 2.52], [7.96, 1.35, 0.52], [4.87, 4.46, 0.38], [6.78, 5.91, 1.11], [6.62, 7.71, 2.84], [2.91, 5.67, 5.8], [8.43, 2.04, 6.95], [1.16, 12.24, 6.27], [11.35, 2.02, 8.99], [8.77, 11.39, 11.07], [7.58, 7.87, 8.45], [1.33, 9.76, 5.78], [4.84, 10.82, 7.56], [10.09, 5.45, 4.2], [3.26, 11.33, 4.93], [7.54, 4.3, 6.41], [0.4, 1.86, 10.97], [6.66, 8.46, 10.76], [10.95, 7.99, 12.11], [1.67, 7.51, 4.56], [10.72, 5.56, 0.71], [6.61, 1.6, 5.31], [1.75, 5.2, 3.71], [5.14, 3.16, 10.52]], "Zr": [[4.39, 0.45, 9.79], [11.92, 11.75, 9.06], [6.71, 8.34, 5.61], [8.85, 3.06, 4.51], [4.4, 6.22, 3.55], [10.95, 9.52, 2.01], [9.05, 6.72, 6.33], [5.12, 8.19, 0.59], [10.29, 4.0, 7.33], [3.36, 11.17, 1.11], [5.46, 5.96, 6.82], [11.34, 11.28, 4.74], [7.99, 5.32, 8.93], [8.86, 9.96, 6.83], [6.16, 2.83, 8.2], [2.89, 6.74, 10.35], [0.19, 12.07, 1.27], [1.76, 1.54, 8.51], [5.42, 10.14, 2.97], [10.23, 1.21, 11.62], [1.3, 9.98, 3.21], [9.32, 0.03, 8.42], [1.85, 7.43, 7.47], [9.34, 3.59, 1.62], [4.89, 8.23, 8.38], [3.86, 9.73, 10.71], [2.62, 3.56, 11.24], [11.7, 9.34, 7.36], [0.5, 8.89, 9.94], [6.26, 11.26, 0.01], [8.49, 9.94, 3.62], [7.41, 0.41, 2.83], [6.22, 11.3, 5.43], [1.34, 0.92, 3.77], [8.64, 6.6, 11.55], [11.9, 3.52, 3.72], [2.84, 6.06, 0.88], [0.14, 3.23, 0.87], [4.97, 3.62, 5.15], [4.47, 0.88, 3.29], [3.89, 8.81, 5.52], [5.55, 5.89, 10.57], [10.66, 4.15, 10.67], [7.58, 3.74, 11.59], [10.49, 1.07, 2.75], [6.29, 3.49, 2.49], [8.23, 9.18, 0.46], [0.06, 6.75, 2.37], [9.1, 6.98, 2.39], [6.79, 10.65, 9.28], [3.09, 3.4, 2.48], [11.0, 6.59, 8.68], [11.14, 8.3, 4.67], [0.42, 6.03, 11.56], [11.49, 1.51, 6.21], [12.27, 5.75, 5.8], [1.71, 11.9, 11.05], [3.96, 0.98, 6.55], [2.36, 10.75, 8.16], [5.22, 1.65, 0.34], [9.6, 9.15, 9.74], [3.47, 4.31, 8.25], [1.78, 3.19, 5.78], [0.72, 4.49, 8.75], [1.43, 8.94, 0.33]]}}, "density": {"method": "The volume that VASP's r²SCAN gave after the learned potential's quench.", "known_error": "Against 31 measured amorphous metals it was 3% high on average, and its root-mean-square error in a change was 9%.", "g_per_cm3": 6.78}, "resistivity": {"method": "Calculated by the Kubo–Greenwood formula, in r²SCAN without spin, by our plane-wave PAW DFT code, at 500 eV on a shifted 3×3×3 mesh. The formula's delta function is broadened to a half-width of 0.1 eV at 1/e of its height. The conductivity is averaged over the axes. The structure is VASP's relaxed one, with no thermal motion, so the temperature enters only by the Fermi function. Spin–orbit coupling, localisation beyond the cell, and a real sample's impurities, voids and surfaces are left out.", "known_error": "It narrowly missed our bar on 93 measured amorphous metals with under 40% of Mn, Fe and Co. It was about 10% low on average, and the root-mean-square error of the logarithm was 26% (32% among films), against 53% for one constant. By a split made afterwards, the 71 that are based on transition metals give 21% against 28%, with 83% of clearly different pairs in the right order, where our bar is 85%. All ten that measure over 300 µΩ cm came out at 0.4 to 0.7 of that. Only one of the 93 held nitrogen, and none was a boride or phosphide of an early transition metal.", "cautions": ["Some of these results are doubtful; see the notes after them."], "at_300_k_microohm_cm": 169.0, "at_other_broadenings_microohm_cm": {"0.05 eV": 178.0, "0.2 eV": 164.0, "0.4 eV": 158.0}, "notes_on_the_results": {"cautions": ["In this cell, the program found no broadening at which the conductivity is level at 300 K.", "Among the checked alloys that were calculated at 100 to 200 µΩ cm, one constant did as well as this method (22%), so a small difference from another such alloy may not be real."]}}, "density_of_states": {"method": "Our sums over the same levels, in r²SCAN without spin, by our plane-wave PAW DFT code, each broadened by exp(−x²/s²) with s = 0.15 eV, and counting both spins.", "known_error": "It wasn't checked against measurements. A measured Sommerfeld coefficient is larger than the bare one, by the electrons' coupling to vibrations and spins.", "at_the_fermi_level_per_ev_and_atom": 0.88}, "run_times": ["r²SCAN ground state and Kubo–Greenwood sums in our DFT code (97 atoms): 372 s on 16 vCPUs (AMD EPYC)."]}